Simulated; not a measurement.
{"formula": "Hf2(CN2)N2", "space_group": "P-3m1", "property": "band gap", "method": {"name": "HSE06, without phonons or spin–orbit coupling, but for the values that name the coupling", "program": "dft", "known_error": "In our tests on 150 semiconductors to which it gave 1 to 4 eV, HSE06 missed the measured gap by 0.3 eV on average, and was up to about 1 eV too narrow in ionic ones."}, "notes": ["HSE06's band edges were sought on its k-mesh, at points where the ground state's bands lie at or near their edges, and where its own levels pointed to a narrower gap. So a place that symmetry doesn't fix is usually taken from those bands, and is only rough.", "The change that spin–orbit coupling makes to the gap is from HSE06 made self-consistent with it.", "Coordinates of k are in the reciprocal axes of the conventional cell."], "values": {"band_gap_eV": 3.54, "gap_type": "indirect", "valence_top_at": "near k = (0.01, 0.09, 0.02)", "conduction_bottom_at": "K", "least_direct_gap_eV": 3.87, "least_direct_gap_at": "K", "band_gap_with_spin_orbit_eV": 3.53, "least_direct_gap_with_spin_orbit_eV": 3.85}, "structure": {"cell": {"a": 3.515, "c": 8.041}, "sites": [["Hf", "2d", "1/3", "2/3", 0.3358], ["C", "1a", 0, 0, 0], ["N", "2c", 0, 0, 0.1524], ["N", "2d", "1/3", "2/3", 0.6057]], "relaxed_in": "r²SCAN", "starting_structure": "a calculated one, made by putting other elements into a structure from the Materials Project or the Crystallography Open Database and relaxing it with the learned potential PET-OMat"}, "ground_state": {"method": "r²SCAN", "program": "dft", "energy_above_hull_meV_per_atom": 0, "band_gap_eV": 2.8, "band_gap_with_spin_orbit_eV": 2.79, "magnetic_order": "none"}, "run_times": {"this_property": ["HSE06 single point with band energies, 2 runs (7 atoms): 9 s (50 k-points, bands at 2 k-points) and 29 s (144 k-points, bands at 1 k-point) on 16 vCPUs.", "HSE06+SOC single point with band energies (7 atoms, 50 k-points, bands at 2 k-points): 75 s on 16 vCPUs (AMD EPYC).", "Together these used 30 vCPU-minutes."]}}